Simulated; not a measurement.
{"formula": "Ti5Co6In", "space_group": "Cmmm", "property": "magnetic moments under pressure", "method": {"name": "r²SCAN, from cells of slightly less and more volume with the shape and atoms relaxed, at 0 K", "program": "dft", "known_error": "In our tests of r²SCAN on three strongly magnetic metals, the net moment's fall with pressure was within 12% of the measured one in two of them, but three times too small in YFe₂, and in 29 crystals whose d ln m/d ln V was 1 or more, another meta-GGA found no magnetic order in half, and typically differed by a factor of two in the rest."}, "notes": ["The remaining notes are on the crystal's structure and ground state.", "r²SCAN puts the magnetic metals Cr, Fe and Co too low in energy beside many of their compounds, so one that has been made can seem unstable, most of all where that element is among its competing phases.", "r²SCAN can give a metal moments that are too large, or that the real one lacks, and can choose the wrong order."], "values": {"log_moment_slope_with_log_volume": 1.9, "hydrostatic_bulk_modulus_GPa": 160}, "structure": {"cell": {"a": 4.243, "b": 12.759, "c": 6.019}, "sites": [["Ti", "2a", 0, 0, 0], ["Ti", "4i", 0, 0.3326, 0], ["Ti", "4j", 0, 0.3359, 0.5], ["Co", "4l", 0, 0.5, 0.2311], ["Co", "8n", 0, 0.1738, 0.2445], ["In", "2d", 0, 0, 0.5]], "relaxed_in": "r²SCAN", "starting_structure": "a calculated one from the Alexandria database"}, "ground_state": {"method": "r²SCAN", "program": "dft", "energy_above_hull_meV_per_atom": 3, "magnetic_order": "ferromagnetic"}, "notes_on_the_results": {"notes": ["With 2% less and more volume (steps of 0.02 in ln V), and the shape and atoms relaxed, in the same magnetic order, the pressure changes by +3.36 and −3.06 GPa, which is a bulk modulus of 160 GPa. Each 1% of volume changes a by 0.32%, b by 0.33% and c by 0.34%.", "The integral of the spin density's size, which is 0.92 μB per atom, changes by −3.76% when squeezed and by +3.84% when stretched, so d ln m/d ln V is 1.90. The net moment changes by −0.003 and +0.002 μB per formula unit."]}, "run_times": {"this_property": ["r²SCAN relaxation in a fixed cell, 6 runs (12 atoms, 540 k-points, spin-polarised): from 22 s (3 steps) to 85 s (4 steps) on 16 vCPUs, summing to 5.0 min."]}}